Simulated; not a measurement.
{"formula": "Ba2InSbTe5", "space_group": "Pnma", "property": "infrared spectrum", "method": {"name": "r²SCAN+rVV10, from the harmonic vibrations at Γ and the Born charges, with the response to a field in r²SCAN", "program": "dft", "known_error": "In our tests of r²SCAN on 200 measured infrared and Raman lines of 41 crystals, half of the frequencies were within 1.6% and nine in ten within 7%, soft ones worst, but no intensity was compared with a measurement."}, "notes": ["By symmetry, the optical modes are 18Ag + 9B1g + 18B2g + 9B3g, seen in Raman spectra alone; 17B1u + 8B2u + 17B3u, seen in infrared spectra alone; and 9Au, seen in neither.", "Only a few kinds of bond are examined in naming a mode's motion, so it may also stretch others.", "The lines are at their harmonic, transverse frequencies. Stability away from Γ wasn't calculated. Intensities are areas, averaged over directions and for a mole of the formula as it's written. A relative one has the largest as 100, and is null where symmetry forbids the line. Brackets give the direction of the field that is absorbed. Only the main shares of the kinetic energy are given.", "The values leave out spin–orbit coupling.", "The remaining notes are on the crystal's structure and ground state.", "Without spin–orbit coupling, a narrow gap in r²SCAN+rVV10 of a compound of Sb, Te, Hg or Tl can be too wide as well as too narrow."], "caution": "Some of these results are doubtful; see the notes after them.", "values": {"infrared_active_lines": 42, "strongest_line_cm-1": 39, "its_intensity_km_per_mol": 539, "total_intensity_km_per_mol": 2038, "highest_polar_longitudinal_frequency_cm-1": 188, "lines": [{"frequency_cm-1": 16, "symmetry": "B1u (∥ c)", "relative_intensity": 0, "raman_active": false, "kinetic_energy": "Te 48%, Ba 37%"}, {"frequency_cm-1": 24, "symmetry": "B3u (∥ a)", "relative_intensity": 0, "raman_active": false, "kinetic_energy": "Te 56%, Ba 35%"}, {"frequency_cm-1": 25, "symmetry": "Ag", "relative_intensity": null, "raman_active": true, "kinetic_energy": "Te 68%, In 24%"}, {"frequency_cm-1": 28, "symmetry": "Au", "relative_intensity": null, "raman_active": false, "kinetic_energy": "Te 66%"}, {"frequency_cm-1": 28, "symmetry": "B1g", "relative_intensity": null, "raman_active": true, "kinetic_energy": "Te 49%, Ba 25%, In 19%"}, {"frequency_cm-1": 30, "symmetry": "B2g", "relative_intensity": null, "raman_active": true, "kinetic_energy": "Te 41%, Ba 32%, Sb 15%"}, {"frequency_cm-1": 30, "symmetry": "Ag", "relative_intensity": null, "raman_active": true, "kinetic_energy": "Te 44%, Ba 38%"}, {"frequency_cm-1": 34, "symmetry": "B3g", "relative_intensity": null, "raman_active": true, "kinetic_energy": "Sb 43%, Te 33%, In 22%"}, {"frequency_cm-1": 35, "symmetry": "B3u (∥ a)", "relative_intensity": 0, "raman_active": false, "kinetic_energy": "Te 53%, In 22%, Ba 17%"}, {"frequency_cm-1": 36, "symmetry": "B2g", "relative_intensity": null, "raman_active": true, "kinetic_energy": "Te 53%, Ba 28%"}, {"frequency_cm-1": 36, "symmetry": "Ag", "relative_intensity": null, "raman_active": true, "kinetic_energy": "Te 49%, Ba 37%"}, {"frequency_cm-1": 37, "symmetry": "B1g", "relative_intensity": null, "raman_active": true, "kinetic_energy": "Te 38%, Sb 32%, Ba 21%"}, {"frequency_cm-1": 39, "symmetry": "B2u (∥ b)", "relative_intensity": 100, "raman_active": false, "kinetic_energy": "Te 51%, Sb 42%", "motion": "stretches Sb–Te"}, {"frequency_cm-1": 40, "symmetry": "Au", "relative_intensity": null, "raman_active": false, "kinetic_energy": "Sb 59%, Te 40%", "motion": "stretches Sb–Te"}, {"frequency_cm-1": 42, "symmetry": "B1u (∥ c)", "relative_intensity": 5, "raman_active": false, "kinetic_energy": "Te 73%, Ba 18%"}, {"frequency_cm-1": 43, "symmetry": "B3u (∥ a)", "relative_intensity": 4, "raman_active": false, "kinetic_energy": "Te 57%, Ba 20%"}, {"frequency_cm-1": 44, "symmetry": "B2u (∥ b)", "relative_intensity": 12, "raman_active": false, "kinetic_energy": "Te 47%, In 33%"}, {"frequency_cm-1": 46, "symmetry": "Ag", "relative_intensity": null, "raman_active": true, "kinetic_energy": "Te 51%, Ba 30%"}, {"frequency_cm-1": 46, "symmetry": "Au", "relative_intensity": null, "raman_active": false, "kinetic_energy": "Te 48%, In 42%"}, {"frequency_cm-1": 47, "symmetry": "B1u (∥ c)", "relative_intensity": 0, "raman_active": false, "kinetic_energy": "Te 59%, In 22%, Ba 17%"}, {"frequency_cm-1": 48, "symmetry": "B3g", "relative_intensity": null, "raman_active": true, "kinetic_energy": "Te 45%, Ba 26%, In 18%"}, {"frequency_cm-1": 48, "symmetry": "B1g", "relative_intensity": null, "raman_active": true, "kinetic_energy": "Sb 41%, Te 32%, In 21%"}, {"frequency_cm-1": 49, "symmetry": "B2g", "relative_intensity": null, "raman_active": true, "kinetic_energy": "Te 57%, Ba 24%"}, {"frequency_cm-1": 50, "symmetry": "Au", "relative_intensity": null, "raman_active": false, "kinetic_energy": "Ba 55%, Te 44%"}, {"frequency_cm-1": 50, "symmetry": "B3u (∥ a)", "relative_intensity": 8, "raman_active": false, "kinetic_energy": "Te 63%, Ba 31%"}, {"frequency_cm-1": 51, "symmetry": "B3g", "relative_intensity": null, "raman_active": true, "kinetic_energy": "Te 41%, Ba 33%, Sb 20%"}, {"frequency_cm-1": 51, "symmetry": "B2u (∥ b)", "relative_intensity": 0, "raman_active": false, "kinetic_energy": "Te 57%, Sb 27%, Ba 15%"}, {"frequency_cm-1": 53, "symmetry": "B3g", "relative_intensity": null, "raman_active": true, "kinetic_energy": "Te 55%, Ba 35%"}, {"frequency_cm-1": 53, "symmetry": "B2g", "relative_intensity": null, "raman_active": true, "kinetic_energy": "Te 43%, Ba 37%, Sb 17%"}, {"frequency_cm-1": 55, "symmetry": "B2g", "relative_intensity": null, "raman_active": true, "kinetic_energy": "Te 51%, Ba 36%"}, {"frequency_cm-1": 57, "symmetry": "Ag", "relative_intensity": null, "raman_active": true, "kinetic_energy": "Te 43%, Ba 26%, Sb 20%"}, {"frequency_cm-1": 57, "symmetry": "B2g", "relative_intensity": null, "raman_active": true, "kinetic_energy": "Te 54%, In 29%"}, {"frequency_cm-1": 58, "symmetry": "B3u (∥ a)", "relative_intensity": 0, "raman_active": false, "kinetic_energy": "Te 43%, Ba 31%, Sb 23%"}, {"frequency_cm-1": 60, "symmetry": "B1g", "relative_intensity": null, "raman_active": true, "kinetic_energy": "Te 93%", "motion": "stretches Sb–Te"}, {"frequency_cm-1": 61, "symmetry": "B1u (∥ c)", "relative_intensity": 0, "raman_active": false, "kinetic_energy": "Te 47%, Sb 22%, Ba 18%"}, {"frequency_cm-1": 62, "symmetry": "Ag", "relative_intensity": null, "raman_active": true, "kinetic_energy": "Te 63%, Ba 20%, In 16%"}, {"frequency_cm-1": 63, "symmetry": "Au", "relative_intensity": null, "raman_active": false, "kinetic_energy": "Te 50%, Ba 36%"}, {"frequency_cm-1": 63, "symmetry": "B3g", "relative_intensity": null, "raman_active": true, "kinetic_energy": "Te 79%", "motion": "stretches Sb–Te"}, {"frequency_cm-1": 65, "symmetry": "B1u (∥ c)", "relative_intensity": 7, "raman_active": false, "kinetic_energy": "Te 61%, Ba 23%"}, {"frequency_cm-1": 66, "symmetry": "B2g", "relative_intensity": null, "raman_active": true, "kinetic_energy": "Te 69%, In 15%"}, {"frequency_cm-1": 67, "symmetry": "B1u (∥ c)", "relative_intensity": 2, "raman_active": false, "kinetic_energy": "Te 49%, In 22%, Ba 22%"}, {"frequency_cm-1": 67, "symmetry": "B3u (∥ a)", "relative_intensity": 1, "raman_active": false, "kinetic_energy": "Ba 39%, Te 36%"}, {"frequency_cm-1": 69, "symmetry": "Ag", "relative_intensity": null, "raman_active": true, "kinetic_energy": "Te 48%, Ba 33%"}, {"frequency_cm-1": 70, "symmetry": "B1u (∥ c)", "relative_intensity": 0, "raman_active": false, "kinetic_energy": "Te 60%, Ba 28%"}, {"frequency_cm-1": 73, "symmetry": "B3u (∥ a)", "relative_intensity": 4, "raman_active": false, "kinetic_energy": "Te 80%, In 16%"}, {"frequency_cm-1": 73, "symmetry": "Ag", "relative_intensity": null, "raman_active": true, "kinetic_energy": "Te 55%, Ba 41%"}, {"frequency_cm-1": 75, "symmetry": "B2u (∥ b)", "relative_intensity": 3, "raman_active": false, "kinetic_energy": "Ba 77%, Te 23%"}, {"frequency_cm-1": 76, "symmetry": "B1g", "relative_intensity": null, "raman_active": true, "kinetic_energy": "Ba 75%, Te 21%"}, {"frequency_cm-1": 79, "symmetry": "B2g", "relative_intensity": null, "raman_active": true, "kinetic_energy": "Ba 60%, Te 32%"}, {"frequency_cm-1": 80, "symmetry": "B1u (∥ c)", "relative_intensity": 0, "raman_active": false, "kinetic_energy": "Ba 60%, Te 36%"}, {"frequency_cm-1": 84, "symmetry": "Ag", "relative_intensity": null, "raman_active": true, "kinetic_energy": "Te 67%, Ba 24%"}, {"frequency_cm-1": 85, "symmetry": "B2u (∥ b)", "relative_intensity": 3, "raman_active": false, "kinetic_energy": "Te 80%, Ba 16%"}, {"frequency_cm-1": 85, "symmetry": "B2g", "relative_intensity": null, "raman_active": true, "kinetic_energy": "Te 76%, Ba 19%"}, {"frequency_cm-1": 85, "symmetry": "B1g", "relative_intensity": null, "raman_active": true, "kinetic_energy": "Te 80%, Ba 18%"}, {"frequency_cm-1": 88, "symmetry": "B3u (∥ a)", "relative_intensity": 9, "raman_active": false, "kinetic_energy": "Te 66%, Ba 32%"}, {"frequency_cm-1": 91, "symmetry": "B2g", "relative_intensity": null, "raman_active": true, "kinetic_energy": "Te 68%, Ba 29%"}, {"frequency_cm-1": 94, "symmetry": "B1u (∥ c)", "relative_intensity": 5, "raman_active": false, "kinetic_energy": "Te 58%, Ba 39%"}, {"frequency_cm-1": 95, "symmetry": "Ag", "relative_intensity": null, "raman_active": true, "kinetic_energy": "Te 68%, Ba 24%"}, {"frequency_cm-1": 98, "symmetry": "Au", "relative_intensity": null, "raman_active": false, "kinetic_energy": "Te 81%"}, {"frequency_cm-1": 98, "symmetry": "Au", "relative_intensity": null, "raman_active": false, "kinetic_energy": "Te 55%, Ba 45%"}, {"frequency_cm-1": 98, "symmetry": "B3u (∥ a)", "relative_intensity": 2, "raman_active": false, "kinetic_energy": "Ba 49%, Te 41%"}, {"frequency_cm-1": 99, "symmetry": "B3g", "relative_intensity": null, "raman_active": true, "kinetic_energy": "Te 54%, Ba 45%"}, {"frequency_cm-1": 102, "symmetry": "B2u (∥ b)", "relative_intensity": 10, "raman_active": false, "kinetic_energy": "Te 85%", "motion": "stretches Sb–Te"}, {"frequency_cm-1": 102, "symmetry": "Ag", "relative_intensity": null, "raman_active": true, "kinetic_energy": "Ba 58%, Te 40%"}, {"frequency_cm-1": 103, "symmetry": "B2g", "relative_intensity": null, "raman_active": true, "kinetic_energy": "Te 57%, Ba 36%"}, {"frequency_cm-1": 103, "symmetry": "B3g", "relative_intensity": null, "raman_active": true, "kinetic_energy": "Te 60%, Ba 37%"}, {"frequency_cm-1": 104, "symmetry": "B1u (∥ c)", "relative_intensity": 3, "raman_active": false, "kinetic_energy": "Te 67%, Ba 29%"}, {"frequency_cm-1": 106, "symmetry": "B3u (∥ a)", "relative_intensity": 20, "raman_active": false, "kinetic_energy": "Te 50%, Ba 48%"}, {"frequency_cm-1": 107, "symmetry": "Au", "relative_intensity": null, "raman_active": false, "kinetic_energy": "Te 62%, Ba 35%"}, {"frequency_cm-1": 108, "symmetry": "B1g", "relative_intensity": null, "raman_active": true, "kinetic_energy": "Te 55%, Ba 42%"}, {"frequency_cm-1": 109, "symmetry": "B2u (∥ b)", "relative_intensity": 44, "raman_active": false, "kinetic_energy": "Te 51%, Ba 48%"}, {"frequency_cm-1": 109, "symmetry": "B3u (∥ a)", "relative_intensity": 2, "raman_active": false, "kinetic_energy": "Te 83%"}, {"frequency_cm-1": 111, "symmetry": "Ag", "relative_intensity": null, "raman_active": true, "kinetic_energy": "Te 70%, Ba 28%"}, {"frequency_cm-1": 113, "symmetry": "B1g", "relative_intensity": null, "raman_active": true, "kinetic_energy": "Te 82%", "motion": "stretches Sb–Te"}, {"frequency_cm-1": 113, "symmetry": "B2g", "relative_intensity": null, "raman_active": true, "kinetic_energy": "Te 76%, Ba 23%"}, {"frequency_cm-1": 113, "symmetry": "B1u (∥ c)", "relative_intensity": 2, "raman_active": false, "kinetic_energy": "Te 64%, Ba 28%"}, {"frequency_cm-1": 113, "symmetry": "B3g", "relative_intensity": null, "raman_active": true, "kinetic_energy": "Te 81%", "motion": "stretches Sb–Te"}, {"frequency_cm-1": 116, "symmetry": "Ag", "relative_intensity": null, "raman_active": true, "kinetic_energy": "Te 80%, Ba 20%"}, {"frequency_cm-1": 116, "symmetry": "B1u (∥ c)", "relative_intensity": 16, "raman_active": false, "kinetic_energy": "Te 71%, Ba 27%"}, {"frequency_cm-1": 117, "symmetry": "B2g", "relative_intensity": null, "raman_active": true, "kinetic_energy": "Te 84%"}, {"frequency_cm-1": 118, "symmetry": "B3u (∥ a)", "relative_intensity": 4, "raman_active": false, "kinetic_energy": "Te 68%, Ba 31%"}, {"frequency_cm-1": 125, "symmetry": "B1u (∥ c)", "relative_intensity": 13, "raman_active": false, "kinetic_energy": "Te 77%, Ba 21%"}, {"frequency_cm-1": 128, "symmetry": "B3u (∥ a)", "relative_intensity": 0, "raman_active": false, "kinetic_energy": "Te 81%, Ba 16%"}, {"frequency_cm-1": 128, "symmetry": "Ag", "relative_intensity": null, "raman_active": true, "kinetic_energy": "Te 83%"}, {"frequency_cm-1": 129, "symmetry": "B2g", "relative_intensity": null, "raman_active": true, "kinetic_energy": "Te 67%, Ba 28%"}, {"frequency_cm-1": 131, "symmetry": "B3u (∥ a)", "relative_intensity": 12, "raman_active": false, "kinetic_energy": "Sb 46%, Te 43%", "motion": "stretches Sb–Te"}, {"frequency_cm-1": 132, "symmetry": "B1u (∥ c)", "relative_intensity": 3, "raman_active": false, "kinetic_energy": "Te 46%, Sb 39%", "motion": "stretches Sb–Te"}, {"frequency_cm-1": 138, "symmetry": "Ag", "relative_intensity": null, "raman_active": true, "kinetic_energy": "Te 46%, Sb 37%", "motion": "stretches Sb–Te"}, {"frequency_cm-1": 139, "symmetry": "B2g", "relative_intensity": null, "raman_active": true, "kinetic_energy": "Te 44%, Sb 41%", "motion": "stretches Sb–Te"}, {"frequency_cm-1": 150, "symmetry": "B1u (∥ c)", "relative_intensity": 37, "raman_active": false, "kinetic_energy": "Te 47%, Sb 28%, In 24%", "motion": "stretches In–Te and Sb–Te"}, {"frequency_cm-1": 151, "symmetry": "Ag", "relative_intensity": null, "raman_active": true, "kinetic_energy": "Te 48%, Sb 48%", "motion": "stretches Sb–Te"}, {"frequency_cm-1": 152, "symmetry": "B3u (∥ a)", "relative_intensity": 2, "raman_active": false, "kinetic_energy": "Te 44%, Sb 29%, In 27%", "motion": "stretches Sb–Te and In–Te"}, {"frequency_cm-1": 152, "symmetry": "B1u (∥ c)", "relative_intensity": 0, "raman_active": false, "kinetic_energy": "Te 44%, Sb 38%, In 18%", "motion": "stretches Sb–Te"}, {"frequency_cm-1": 155, "symmetry": "Au", "relative_intensity": null, "raman_active": false, "kinetic_energy": "Te 52%, In 48%", "motion": "stretches In–Te"}, {"frequency_cm-1": 155, "symmetry": "B3g", "relative_intensity": null, "raman_active": true, "kinetic_energy": "Te 52%, In 48%", "motion": "stretches In–Te"}, {"frequency_cm-1": 156, "symmetry": "B2u (∥ b)", "relative_intensity": 20, "raman_active": false, "kinetic_energy": "Te 51%, In 49%", "motion": "stretches In–Te"}, {"frequency_cm-1": 156, "symmetry": "B1g", "relative_intensity": null, "raman_active": true, "kinetic_energy": "Te 50%, In 49%", "motion": "stretches In–Te"}, {"frequency_cm-1": 157, "symmetry": "B2g", "relative_intensity": null, "raman_active": true, "kinetic_energy": "Sb 50%, Te 46%", "motion": "stretches Sb–Te"}, {"frequency_cm-1": 161, "symmetry": "Ag", "relative_intensity": null, "raman_active": true, "kinetic_energy": "Te 44%, In 33%, Sb 22%", "motion": "stretches In–Te and Sb–Te"}, {"frequency_cm-1": 163, "symmetry": "B2g", "relative_intensity": null, "raman_active": true, "kinetic_energy": "Te 43%, In 38%, Sb 16%", "motion": "stretches In–Te"}, {"frequency_cm-1": 166, "symmetry": "B3u (∥ a)", "relative_intensity": 0, "raman_active": false, "kinetic_energy": "Te 47%, Sb 32%, In 17%", "motion": "stretches Sb–Te and In–Te"}, {"frequency_cm-1": 180, "symmetry": "B3u (∥ a)", "relative_intensity": 20, "raman_active": false, "kinetic_energy": "In 62%, Te 34%", "motion": "stretches In–Te"}, {"frequency_cm-1": 180, "symmetry": "Ag", "relative_intensity": null, "raman_active": true, "kinetic_energy": "In 63%, Te 34%", "motion": "stretches In–Te"}, {"frequency_cm-1": 188, "symmetry": "B1u (∥ c)", "relative_intensity": 0, "raman_active": false, "kinetic_energy": "In 60%, Te 38%", "motion": "stretches In–Te"}, {"frequency_cm-1": 189, "symmetry": "B2g", "relative_intensity": null, "raman_active": true, "kinetic_energy": "In 58%, Te 38%", "motion": "stretches In–Te"}]}, "structure": {"cell": {"a": 13.925, "b": 4.596, "c": 20.345}, "sites": [["Ba", "4c", 0.0509, 0.25, 0.1337], ["Ba", "4c", 0.4268, 0.25, 0.1251], ["In", "4c", 0.3228, 0.25, 0.8178], ["Sb", "4c", 0.2683, 0.25, 0.4655], ["Te", "4c", 0.092, 0.25, 0.9628], ["Te", "4c", 0.2595, 0.25, 0.6055], ["Te", "4c", 0.2904, 0.25, 0.2936], ["Te", "4c", 0.3965, 0.25, 0.9487], ["Te", "4c", 0.4992, 0.25, 0.7554]], "relaxed_in": "r²SCAN+rVV10", "starting_structure": "a measured one from the Crystallography Open Database"}, "ground_state": {"method": "r²SCAN+rVV10", "program": "dft", "energy_above_hull_meV_per_atom": 0, "magnetic_order": "none"}, "notes_on_the_results": {"notes": ["The Born charges, as means over directions and each element's atoms, are 2.88 for Ba, 2.72 for In, 4.54 for Sb and −2.60 for Te. A line's dipole needn't follow from the mean Born charges, since their principal values run from 1.97 to 3.31 for In, from 2.89 to 7.44 for Sb and from −4.74 to −1.11 for Te.", "The lowest vibration at Γ, at 16 cm⁻¹, is too near zero to tell whether the crystal would distort."]}, "run_times": {"this_property": ["r²SCAN+rVV10 finite-difference Γ-point phonons with their ground state, 2 runs (36 atoms): 31 min (20 k-points) and 57 min (72 k-points) on 16 vCPUs (Intel Xeon).", "r²SCAN DFPT permittivity and Born charges with their ground state (36 atoms, 20 k-points, further k-points of its own for the field's response): 5.2 min on 16 vCPUs (AMD EPYC).", "Together these used 25 vCPU-hours."]}}